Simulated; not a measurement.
{"formula": "TaW2Mo3", "space_group": "P4/mmm", "property": "electric field gradients and quadrupole couplings", "method": {"name": "r²SCAN", "program": "dft", "known_error": "In our tests on 74 crystals, 83 quadrupole couplings of various elements lay typically 10% from the measured ones, and within 25% four times in five, though small ones can be far off."}, "notes": ["The gradients are for atoms at rest. Vzz is the tensor's principal value of largest size. A coupling is the size of eQVzz/h, for the isotope's tabulated quadrupole moment Q (Stone, IAEA, INDC(NDS)-0833, 2021). A site's number counts its element's sites in the structure's order.", "Spin–orbit coupling is left out, which can move the gradients at and beside Ta and W. In our tests it moved some heavy elements' by next to nothing, and Bi's in Bi₂Se₃ by over half.", "We haven't compared a gradient at W with measurement, so the known error doesn't cover it."], "caution": "Some of these results are doubtful; see the notes after them.", "values": {"sites": {"Ta": {"Vzz_1e21_V_per_m2": 3.75, "asymmetry": 0.0, "isotope": "181Ta", "quadrupole_coupling_size_MHz": 287, "highest_NQR_line_MHz": 61.6}, "W": {"Vzz_1e21_V_per_m2": -2.33, "asymmetry": 0.0}, "Mo1": {"Vzz_1e21_V_per_m2": -1.13, "asymmetry": 0.0, "Vzz_axis": "along c", "isotope": "95Mo", "quadrupole_coupling_size_MHz": 0.601, "highest_NQR_line_MHz": 0.18}, "Mo2": {"Vzz_1e21_V_per_m2": 0.85, "asymmetry": 0.0, "Vzz_axis": "along c", "isotope": "95Mo", "quadrupole_coupling_size_MHz": 0.452, "highest_NQR_line_MHz": 0.136}}}, "structure": {"cell": {"a": 3.176, "c": 9.553}, "sites": [["Ta", "1a", 0, 0, 0], ["W", "2g", 0, 0, 0.3343], ["Mo", "1d", 0.5, 0.5, 0.5], ["Mo", "2h", 0.5, 0.5, 0.1717]], "relaxed_in": "r²SCAN", "starting_structure": "a calculated one from the Alexandria database"}, "ground_state": {"method": "r²SCAN", "program": "dft", "energy_above_hull_meV_per_atom": 1, "magnetic_order": "none"}, "notes_on_the_results": {"notes": ["At Mo1, a coarser mesh of k-points changes the gradient by 7%.", "At Mo2, a coarser mesh of k-points changes the gradient by 9%.", "By Löwdin's projections, Mo1's d orbitals hold 5.31 electrons, and dxy + dx²−y² − (dxz + dyz)/2 − dz² is 0.00, with z along the axis of Vzz; Mo2's d orbitals hold 5.36 electrons, and dxy + dx²−y² − (dxz + dyz)/2 − dz² is 0.00, with z along the axis of Vzz. These counts move charge from anions to cations, so they compare only between sites with like neighbours, and to about 0.03 electron. A positive imbalance makes Vzz more positive, but uneven p orbitals, which aren't counted, often outweigh it.", "At Ta and W, a coarser mesh of k-points may change the gradient by up to a quarter, or by 0.04 × 10²¹ V/m² where it is small."]}, "run_times": {"this_property": ["r²SCAN single point with electric field gradients (6 atoms, 3,888 k-points): 10 s on 16 vCPUs (AMD EPYC).", "r²SCAN single point with electric field gradients (6 atoms, 1,960 k-points): 16 s on 4 vCPUs (AMD EPYC).", "r²SCAN single point (6 atoms, 968 k-points): 11 s on 4 vCPUs (AMD EPYC).", "Together these used 4.5 vCPU-minutes."]}}